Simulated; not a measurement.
{"series": "Loss of hmds from Ti(hmds)Z3 as a radical, in the gas", "what_changes": "the ligand Z, which stays", "about": "These values are gathered from the members' own records, and the series may have further members that aren't given here. A pair of members is compared in the methods that have both. The methods disagree on it if two put it in opposite orders, each by more than any stated margin, and it's otherwise too close to tell if one is within that margin. Signs are counted likewise. A percentage is null where the mean size is within the margin. Agreement between methods doesn't show that they're right.", "quantities": [{"quantity": "the reaction's enthalpy at 298 K, in kJ/mol", "methods_and_checks": ["Single points, in Gaussian bases, on PBE0-D3(BJ) structures, with shared vibrational and spin–orbit terms. CCSD(T) is in a triple-zeta basis, with MP2's correction to quadruple zeta. A member may never have been made. The check that follows covers only the members that are marked as within it. On 30 measured transition metals' bond enthalpies (nearly all to F, Cl or methyl, and none of them to Zr or Hf), ωB97M-V is off by a mean of 18 kJ/mol (4.8%), and passes the marks that were set beforehand."], "members": [{"member": "TiCl3(hmds) (Z = Cl)", "note": "ωB97M-V's reaction energy is 40 kJ/mol below CCSD(T)'s 396 (both electronic), so the main value is unsure.", "ωB97M-V": 345.4, "PBE0-D3(BJ)": 355.3, "r²SCAN-D4": 366.9, "ωB97M(2)": 380.3, "CCSD(T)": 385.7}, {"member": "Ti(NMe2)3(hmds) (Z = NMe2, dimethylamido)", "ωB97M-V": 403.3, "PBE0-D3(BJ)": 400.4, "r²SCAN-D4": 399.9, "ωB97M(2)": 427.7}, {"member": "Ti(hmds)(OMe)3 (Z = OMe, methoxo)", "note": "ωB97M-V's reaction energy is 30 kJ/mol below CCSD(T)'s 401 (both electronic), so the main value is unsure.", "ωB97M-V": 362.4, "PBE0-D3(BJ)": 363.9, "r²SCAN-D4": 374.5, "ωB97M(2)": 382.9, "CCSD(T)": 392.1}], "agreement": {"margin": 4.0, "all methods": {"on_each_member's_sign": {"agree": 3, "disagree": 0}, "on_each_pair's_order": {"agree": 2, "disagree": 0, "too_close_to_tell": 1}}, "PBE0-D3(BJ) against ωB97M-V": {"on_each_member's_sign": {"agree": 3, "disagree": 0}, "on_each_pair's_order": {"agree": 3, "disagree": 0}, "mean_difference": 2.83, "mean_absolute_difference_as_percent_of_the_mean_size": 1.3, "mean_absolute_difference_in_changes_between_members_as_percent_of_their_mean_size": 22.1}, "r²SCAN-D4 against ωB97M-V": {"on_each_member's_sign": {"agree": 3, "disagree": 0}, "on_each_pair's_order": {"agree": 3, "disagree": 0}, "mean_difference": 10.1, "mean_absolute_difference_as_percent_of_the_mean_size": 3.3, "mean_absolute_difference_in_changes_between_members_as_percent_of_their_mean_size": 43.0}, "ωB97M(2) against ωB97M-V": {"on_each_member's_sign": {"agree": 3, "disagree": 0}, "on_each_pair's_order": {"agree": 2, "disagree": 0, "too_close_to_tell": 1}, "mean_difference": 26.6, "mean_absolute_difference_as_percent_of_the_mean_size": 7.2, "mean_absolute_difference_in_changes_between_members_as_percent_of_their_mean_size": 24.9}, "CCSD(T) against ωB97M-V": {"on_each_member's_sign": {"agree": 2, "disagree": 0}, "on_each_pair's_order": {"agree": 1, "disagree": 0}, "mean_difference": 35.0, "mean_absolute_difference_as_percent_of_the_mean_size": 9.9, "mean_absolute_difference_in_changes_between_members_as_percent_of_their_mean_size": 62.4}}}, {"quantity": "the length of the bond that breaks, in Å", "methods_and_checks": ["Relaxed in PBE0-D3(BJ), in the DFT code. On 33 measured gas-phase bond lengths, PBE0-D3(BJ) is off by a mean of 0.009 Å (0.5%), and passes the marks that were set beforehand."], "members": [{"member": "TiCl3(hmds) (Z = Cl)", "PBE0-D3(BJ)": 1.827}, {"member": "Ti(NMe2)3(hmds) (Z = NMe2, dimethylamido)", "PBE0-D3(BJ)": 1.937}, {"member": "Ti(hmds)(OMe)3 (Z = OMe, methoxo)", "PBE0-D3(BJ)": 1.912}]}]}